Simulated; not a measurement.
{"formula": "ZrMnAl5", "space_group": "P4/mmm", "property": "magnetic moments under pressure", "method": {"name": "r²SCAN, from cells of slightly less and more volume with the shape and atoms relaxed, at 0 K", "program": "dft", "known_error": "In our tests of r²SCAN on three strongly magnetic metals, the net moment's fall with pressure was within 12% of the measured one in two of them, but three times too small in YFe₂, and in 29 crystals whose d ln m/d ln V was 1 or more, another meta-GGA found no magnetic order in half, and typically differed by a factor of two in the rest."}, "notes": ["The remaining notes are on the crystal's structure and ground state.", "r²SCAN can give a metal moments that are too large, or that the real one lacks, and can choose the wrong order."], "caution": "The crystal's structure or ground state is in some doubt; see the notes after the results.", "values": {"log_moment_slope_with_log_volume": 1.85, "hydrostatic_bulk_modulus_GPa": 99.8}, "structure": {"cell": {"a": 4.174, "c": 6.737}, "sites": [["Zr", "1a", 0, 0, 0], ["Mn", "1b", 0, 0, 0.5], ["Al", "1c", 0.5, 0.5, 0], ["Al", "4i", 0, 0.5, 0.3038]], "relaxed_in": "r²SCAN", "starting_structure": "a calculated one from the Open Quantum Materials Database"}, "ground_state": {"method": "r²SCAN", "program": "dft", "energy_above_hull_meV_per_atom": 66, "magnetic_order": "antiferromagnetic"}, "notes_on_the_results": {"notes": ["With 2% less and more volume (steps of 0.02 in ln V), and the shape and atoms relaxed, in the same magnetic order, the pressure changes by +2.08 and −1.91 GPa, which is a bulk modulus of 99.8 GPa. Each 1% of volume changes a by 0.39% and c by 0.22%.", "The integral of the spin density's size, which is 0.46 μB per atom, changes by −3.76% when squeezed and by +3.66% when stretched, so d ln m/d ln V is 1.85.", "The remaining notes are on the crystal's structure and ground state.", "Against the structure on which the magnetic orders were first compared, the lowest one's relaxation strains the crystal by up to 1.9%."]}, "run_times": {"this_property": ["r²SCAN relaxation in a fixed cell, 5 runs (14 atoms, 392 k-points, spin-polarised): from 12 s to 22 s (both of those: 3 steps) on 16 vCPUs (AMD EPYC), summing to 76 s."]}}